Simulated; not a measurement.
{"formula": "CsKCdBr4", "space_group": "P2_1/m", "property": "band gap", "method": {"name": "HSE06, without phonons or spin–orbit coupling, but for the values that name the coupling", "program": "dft"}, "values": {"band_gap_eV": 4.44, "gap_type": "direct", "valence_top_at": "Γ", "conduction_bottom_at": "Γ", "least_direct_gap_eV": 4.44, "band_gap_with_spin_orbit_eV": 4.37}, "structure": {"cell": {"a": 7.473, "b": 7.55, "c": 9.729, "beta": 108.6}, "sites": [["Cs", "2e", 0.2484, 0.25, 0.4397], ["K", "2e", 0.2733, 0.25, 0.9437], ["Cd", "2e", 0.7211, 0.25, 0.8175], ["Br", "2e", 0.9046, 0.25, 0.6317], ["Br", "2e", 0.9319, 0.25, 0.0853], ["Br", "4f", 0.5177, 0.0124, 0.2341]], "relaxed_in": "r²SCAN+rVV10", "starting_structure": "a calculated one from the Alexandria database"}, "ground_state": {"method": "r²SCAN+rVV10", "program": "dft", "energy_above_hull_meV_per_atom": 39, "band_gap_eV": 3.77, "magnetic_order": "none"}, "notes_on_the_results": {"notes": ["The gap with spin–orbit coupling is HSE06's, less the 0.07 eV that the coupling takes from the gap in r²SCAN on this structure."], "on_the_method": {"known_error": "In our tests on ten ionic halides to which it gave 4 to 6 eV, HSE06 was 1.1 to 2.6 eV narrower than the measured band gap."}}, "run_times": {"this_property": ["HSE06 single point with band energies (14 atoms, 12 k-points, bands at 3 k-points): 28 s on 16 vCPUs (Intel Xeon).", "r²SCAN single point, 2 runs (14 atoms): 13 s (3×3×3 k-mesh) and 23 s (72 k-points) on 4 vCPUs (Intel Xeon).", "r²SCAN single point with band energies (14 atoms, 3×3×3 k-mesh, bands at 55 k-points): 21 s on 16 vCPUs (Intel Xeon).", "r²SCAN single point with band energies (14 atoms, 3×3×3 k-mesh, bands at 5 k-points): 8 s on 4 vCPUs (AMD EPYC).", "r²SCAN+SOC single point with band energies (14 atoms, 3×3×3 k-mesh, with a search for the band edges over many further k-points): 22 s on 16 vCPUs (Intel Xeon).", "Together these used 22 vCPU-minutes.", "Of these, the runs added for a study of the band edges with spin–orbit coupling (methods run: r²SCAN, r²SCAN+SOC) used 14 vCPU-minutes.", "A calculation may also rest on runs that weren't added for it."]}}